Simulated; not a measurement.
{"material": "Cmcm HfTe₅(010) on Im-3m Ta(111)", "family": "joints between two conductors", "design": {"substrate": "Ta", "film": "HfTe5", "fit": 1}, "method": "One abrupt interface between two stoichiometric slabs in vacuum, at 0 K, with the film strained to the substrate. Indices are on the axes of each space group's standard setting. Each crystal was relaxed beforehand in r²SCAN+rVV10 in VASP. The learned potential PET-MAD ranked its faces and endings, and with D3 chose the arrangement, and but for magnetic metals and some other magnets set the film's thinning and inner displacements and each slab's far face, which DFT holds as they are. r²SCAN+rVV10 in our DFT code (PAW, 480 eV, dipole correction) relaxed up to 6 Å on each side of the interface, and the same atoms of each slab alone, for up to three pairs of endings. The values are those of the pair with the highest work of separation less the cost of its two cuts, which is the potential's less what the bare slabs gain in DFT.", "check_against_measurements": {"summary": "The works were compared with published values for 30 pairs. The 6 pairs of solid elements, whose values rest on estimated surface energies, were 0.27 J/m² off (root mean square), but the 24 of a metal on a carbide, nitride or boride, mostly measured as liquid drops and then raised by 28% (the median by which the solid metals' calculated surface energies exceed their liquids' measured surface tensions), were 1.3 J/m² too high on average, and their differences hardly beat predicting none (1.15 against 1.26 J/m²). The work functions of 41 faces, nearly all of elements, were 0.31 eV off, and 0.11 eV too low on average. Works between other compounds, and the distance, are unchecked. About a fifth of the library was added after this comparison: most of its magnets, ordered alloys and semimetals, every crystal of over 24 atoms, and those with Pr, Nd or a noble gas.", "properties": {"work of separation": {"bar": "missed, with an error in a change of 1.18 J/m², against a bar of 0.45 and 1.44 for predicting no change", "least_change_taken_as_resolved": "1.45 J/m²"}, "contact potential": {"bar": "missed, with an error in a change of 0.41 eV, against a bar of 0.30 and 0.82 for predicting no change", "least_change_taken_as_resolved": "0.45 eV"}}}, "warnings": ["Nothing tests how far the two crystals would react in time, or whether this interface could be grown. Other faces, endings or oxygen contents can give very different values."], "caution": "Some of these results are doubtful; see the notes after them.", "substrate": {"formula": "Ta", "space_group": "Im-3m", "lattice_lengths_A": [3.294, 3.294, 3.294], "face": "(111)", "cells_in_the_ending": 1, "outer_planes_before_relaxing": "Ta, Ta at 1.0 Å, Ta at 1.9 Å, Ta at 2.9 Å", "bare_work_function_eV": 3.93}, "film": {"formula": "HfTe5", "space_group": "Cmcm", "lattice_lengths_A": [3.994, 14.745, 13.71], "face": "(010)", "cells_in_the_ending": 1, "outer_planes_before_relaxing": "Te₂, HfTe at 1.5 Å, Te₂ at 2.1 Å", "on_the_relaxed_bare_face": "each element's outermost atom lies at a depth of 0.0 Å for Te and 1.7 Å for Hf", "note": "The lattice lengths are the unstrained crystal's, and the bare levels the strained film's.", "bare_work_function_eV": 4.6}, "fit": "2 cells of HfTe₅(010) on 6 of Ta(111), with [100] along [1-21], in 112.8 Å² and 126 atoms; the film is strained by +1.9% and +1.0% in the plane and −0.6% along its normal", "values": {"work_of_separation_J_per_m2": 2.5, "shortest_distance_across_A": 2.7, "contact_potential_eV": 0.66}, "standard_errors": {"contact_potential_eV": 0.13}, "definitions": {"work_of_separation_J_per_m2": "The energy to part the interface into two relaxed slabs, with the film still strained.", "shortest_distance_across_A": "The shortest distance between an atom of the substrate and one of the film.", "contact_potential_eV": "The film's work function less the substrate's, on the bare faces that join.", "standard_errors": "Rough allowances for tied endings, a field in a slab, charge in r²SCAN's bands or a semimetal's gap on the k-mesh. They aren't statistical, and leave out the method's own error."}, "search": ["the learned potential PET-MAD, with D3's dispersion, relaxed 32 placings, and has a work of separation of 2.75 J/m² for this one", "HfTe₅ ends, before relaxing and in one cell of its face, in Te₂, HfTe at 1.5 Å, Te₂ at 2.1 Å"], "other_endings": [], "bonding": "shortest distance across 2.70 Å (Te–Ta, the film's atom first); contacts within 1.17 times their covalent radii and 0.7 Å of both atoms' shortest: Te–Ta 38.1 per nm² at 2.70–3.34 Å, Hf–Ta 0.9 per nm² at 3.30 Å", "structure": {"cell_A": [[0.0, 8.069, 0.0], [-13.975, 0.0, 0.0], [0.0, 0.0, 38.4]], "symbols": "Ta Ta Ta Ta Ta Ta Ta Ta Ta Ta Ta Ta Ta Ta Ta Ta Ta Ta Ta Ta Ta Ta Ta Ta Ta Ta Ta Ta Ta Ta Ta Ta Ta Ta Ta Ta Ta Ta Ta Ta Ta Ta Ta Ta Ta Ta Ta Ta Ta Ta Ta Ta Ta Ta Ta Ta Ta Ta Ta Ta Ta Ta Ta Ta Ta Ta Ta Ta Ta Ta Ta Ta Ta Ta Ta Ta Ta Ta Te Te Te Hf Te Te Te Te Hf Te Te Te Te Te Te Hf Te Te Te Te Hf Te Te Te Te Te Te Hf Te Te Te Te Hf Te Te Te Te Te Te Hf Te Te Te Te Hf Te Te Te", "substrate_atoms": 78, "positions_from_the_learned_potential_A": [[-9.31, 0.0, 7.12], [-6.98, 1.34, 7.86], [-9.31, 2.69, 8.6], [-11.64, 4.04, 9.72], [-6.99, 1.35, 10.62], [-9.32, 2.69, 11.58], [-9.32, -0.0, 12.53], [-7.02, 1.34, 13.47], [-9.32, 2.73, 14.45], [-9.3, 0.06, 15.42], [-7.11, 1.35, 16.39], [-9.38, 2.85, 17.39], [-9.2, 0.25, 18.27], [-11.64, 4.04, 7.12], [-9.31, 5.38, 7.86], [-11.64, 6.72, 8.6], [-13.97, 0.0, 9.72], [-9.31, 5.38, 10.62], [-11.64, 6.72, 11.58], [-11.65, 4.03, 12.53], [-9.3, 5.39, 13.43], [-11.63, 6.74, 14.4], [-11.65, 4.08, 15.4], [-9.29, 5.41, 16.22], [-11.46, 6.83, 17.19], [-11.83, 4.28, 18.22], [-4.65, 0.0, 7.12], [-2.32, 1.34, 7.86], [-4.65, 2.69, 8.6], [-6.98, 4.04, 9.72], [-2.33, 1.35, 10.62], [-4.66, 2.69, 11.58], [-4.66, -0.0, 12.53], [-2.32, 1.32, 13.44], [-4.69, 2.67, 14.31], [-4.68, 8.05, 15.43], [-2.34, 1.26, 16.3], [-4.83, 2.64, 16.97], [-4.67, 0.06, 18.19], [-6.98, 4.04, 7.12], [-4.65, 5.38, 7.86], [-6.98, 6.72, 8.6], [-9.31, 0.0, 9.72], [-4.66, 5.38, 10.62], [-6.99, 6.72, 11.58], [-6.99, 4.03, 12.53], [-4.66, 5.4, 13.49], [-6.99, 6.72, 14.47], [-6.99, 4.06, 15.46], [-4.7, 5.41, 16.47], [-7.02, 6.75, 17.37], [-6.96, 4.03, 18.35], [-13.97, 0.0, 7.12], [-11.64, 1.34, 7.86], [-13.97, 2.69, 8.6], [-2.33, 4.04, 9.72], [-11.64, 1.35, 10.62], [-13.97, 2.69, 11.58], [0.0, 0.0, 12.53], [-11.65, 1.36, 13.42], [-0.01, 2.67, 14.47], [-13.94, 8.02, 15.44], [-11.62, 1.41, 16.2], [-0.0, 2.57, 17.31], [-13.74, 7.65, 18.33], [-2.32, 4.04, 7.12], [-13.97, 5.38, 7.86], [-2.32, 6.72, 8.6], [-4.65, 0.0, 9.72], [-13.97, 5.38, 10.62], [-2.33, 6.72, 11.58], [-2.33, 4.03, 12.53], [-0.0, 5.37, 13.46], [-2.31, 6.7, 14.49], [-2.38, 3.99, 15.41], [-13.95, 5.33, 16.33], [-2.24, 6.65, 17.37], [-2.59, 3.69, 18.11], [-10.36, 0.68, 31.27], [-7.61, 0.68, 31.28], [-2.03, 6.74, 29.94], [-8.99, 6.73, 29.59], [-4.6, 0.68, 29.25], [-13.35, 0.68, 29.25], [-6.38, 6.73, 28.08], [-11.58, 6.72, 28.09], [-2.0, 0.69, 27.77], [-9.02, 0.68, 27.43], [-0.63, 2.7, 26.09], [-3.38, 2.71, 26.09], [-10.37, 6.74, 23.98], [-7.62, 6.73, 23.99], [-2.14, 0.98, 23.08], [-8.85, 0.7, 22.41], [-4.72, 3.77, 23.0], [-13.6, 2.38, 22.02], [-6.92, 7.79, 20.01], [-11.71, 1.5, 18.96], [-2.48, 3.18, 21.29], [-8.62, 2.49, 20.2], [-1.87, 1.12, 19.11], [-4.88, 2.46, 19.66], [-10.36, 4.71, 31.27], [-7.61, 4.71, 31.28], [-2.03, 2.71, 29.94], [-8.99, 2.69, 29.59], [-4.6, 4.71, 29.25], [-13.35, 4.71, 29.25], [-6.38, 2.7, 28.08], [-11.58, 2.69, 28.09], [-2.0, 4.72, 27.77], [-9.02, 4.71, 27.43], [-0.63, 6.73, 26.09], [-3.38, 6.75, 26.09], [-10.37, 2.7, 23.98], [-7.62, 2.69, 23.99], [-1.28, 5.05, 22.95], [-9.14, 4.65, 22.35], [-4.38, 7.47, 22.52], [-13.1, 7.64, 21.26], [-6.56, 5.05, 21.14], [-11.72, 4.61, 21.12], [-1.96, 6.98, 21.09], [-9.45, 5.64, 19.03], [-0.43, 4.95, 19.16], [-3.94, 5.73, 19.43]], "relaxed_positions_A": [[-9.31, 0.0, 7.12], [-6.98, 1.34, 7.86], [-9.31, 2.69, 8.6], [-11.64, 4.04, 9.72], [-6.99, 1.35, 10.62], [-9.32, 2.69, 11.58], [-9.32, 0.0, 12.53], [-7.03, 1.35, 13.46], [-9.32, 2.73, 14.43], [-9.29, 0.07, 15.39], [-7.11, 1.35, 16.4], [-9.39, 2.87, 17.4], [-9.18, 0.29, 18.3], [-11.64, 4.04, 7.12], [-9.31, 5.38, 7.86], [-11.64, 6.72, 8.6], [-13.97, 0.0, 9.72], [-9.31, 5.38, 10.62], [-11.64, 6.72, 11.58], [-11.65, 4.03, 12.53], [-9.29, 5.39, 13.44], [-11.63, 6.75, 14.39], [-11.65, 4.09, 15.38], [-9.27, 5.43, 16.23], [-11.46, 6.85, 17.16], [-11.84, 4.31, 18.25], [-4.65, 0.0, 7.12], [-2.32, 1.34, 7.86], [-4.65, 2.69, 8.6], [-6.98, 4.04, 9.72], [-2.33, 1.35, 10.62], [-4.66, 2.69, 11.58], [-4.66, 0.0, 12.53], [-2.3, 1.33, 13.44], [-4.68, 2.69, 14.3], [-4.65, 8.08, 15.41], [-2.3, 1.27, 16.29], [-4.79, 2.66, 16.94], [-4.67, 0.08, 18.16], [-6.98, 4.04, 7.12], [-4.65, 5.38, 7.86], [-6.98, 6.72, 8.6], [-9.31, 0.0, 9.72], [-4.66, 5.38, 10.62], [-6.99, 6.72, 11.58], [-6.99, 4.03, 12.53], [-4.66, 5.4, 13.47], [-6.97, 6.74, 14.45], [-7.0, 4.08, 15.42], [-4.7, 5.44, 16.41], [-7.02, 6.76, 17.37], [-7.01, 4.05, 18.3], [-13.97, 0.0, 7.12], [-11.64, 1.34, 7.86], [-13.97, 2.69, 8.6], [-2.33, 4.04, 9.72], [-11.64, 1.35, 10.62], [-13.97, 2.69, 11.58], [0.0, 0.0, 12.53], [-11.64, 1.37, 13.43], [-0.01, 2.69, 14.46], [-13.93, 8.04, 15.41], [-11.64, 1.44, 16.23], [-0.01, 2.62, 17.33], [-13.73, 7.73, 18.3], [-2.32, 4.04, 7.12], [-13.97, 5.38, 7.86], [-2.32, 6.72, 8.6], [-4.65, 0.0, 9.72], [-13.97, 5.38, 10.62], [-2.33, 6.72, 11.58], [-2.33, 4.03, 12.53], [-0.01, 5.39, 13.47], [-2.31, 6.72, 14.46], [-2.38, 4.01, 15.41], [-13.96, 5.36, 16.31], [-2.23, 6.66, 17.37], [-2.61, 3.72, 18.17], [-10.31, 0.63, 31.31], [-7.56, 0.64, 31.32], [-1.97, 6.7, 29.98], [-8.93, 6.68, 29.63], [-4.55, 0.63, 29.29], [-13.3, 0.63, 29.29], [-6.33, 6.69, 28.12], [-11.52, 6.68, 28.13], [-1.95, 0.64, 27.81], [-8.97, 0.64, 27.47], [-0.57, 2.65, 26.13], [-3.32, 2.67, 26.13], [-10.31, 6.69, 24.02], [-7.56, 6.68, 24.03], [-2.15, 0.82, 23.14], [-8.78, 0.67, 22.41], [-4.75, 3.67, 23.04], [-13.7, 2.38, 22.06], [-6.92, 7.81, 20.06], [-11.71, 1.56, 18.99], [-2.59, 3.0, 21.38], [-8.67, 2.52, 20.21], [-1.9, 1.12, 19.1], [-4.94, 2.47, 19.65], [-10.31, 4.67, 31.31], [-7.56, 4.67, 31.32], [-1.97, 2.66, 29.98], [-8.93, 2.65, 29.63], [-4.55, 4.67, 29.29], [-13.3, 4.67, 29.29], [-6.33, 2.65, 28.12], [-11.52, 2.64, 28.13], [-1.95, 4.68, 27.81], [-8.97, 4.67, 27.47], [-0.57, 6.69, 26.13], [-3.32, 6.7, 26.13], [-10.31, 2.66, 24.02], [-7.56, 2.65, 24.03], [-1.37, 4.95, 22.96], [-9.13, 4.63, 22.41], [-4.47, 7.38, 22.56], [-13.18, 7.63, 21.22], [-6.64, 5.06, 21.06], [-11.69, 4.63, 21.11], [-2.0, 6.92, 21.08], [-9.45, 5.67, 19.01], [-0.43, 4.98, 19.14], [-4.02, 5.77, 19.36]], "largest_force_eV_per_A": 0.059}, "notes_on_the_results": {"warnings": ["HfTe₅ has few states at its Fermi level, which its faces, strain or doping can therefore move, and it's calculated without spin–orbit coupling. On this k-mesh its slab shows a gap of 0.27 eV, within which that level is unsure, and the standard errors allow half of it.", "The joined cell has rearranged, moving an atom of Te in HfTe₅ by 2.6 Å, and another search could end elsewhere.", "In the joined cell, through much of the slab of HfTe₅, some distances between neighbours have changed by about 0.6 Å beyond any strain, so it may no longer have the structure that is named."]}, "run_times": ["structure search with the learned potential PET-MAD and D3 (126 atoms): 331 s on 16 vCPUs (AMD EPYC).", "r²SCAN+rVV10 relaxation of a slab in our DFT code, 3 runs (48 to 126 atoms): 57 to 438 s each on 16 vCPUs (AMD EPYC, Intel Xeon).", "r²SCAN+rVV10 single point of a slab in our DFT code, 2 runs (78 to 126 atoms): 50 to 398 s each on 60 vCPUs (AMD EPYC).", "r²SCAN+rVV10 single point of a slab in our DFT code (48 atoms): 101 s on 16 vCPUs (AMD EPYC)."]}